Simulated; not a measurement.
{"formula": "MgTi4O8", "space_group": "F-43m", "property": "altermagnetism and spin splitting", "method": {"name": "r²SCAN+U (U = 1.4 eV on Ti)", "program": "dft", "known_error": "Its classing of a given order agreed with a second analysis for all 137 antiferromagnets in our tests, and r²SCAN overstated the largest splitting by 40% in the one metal that we set against photoemission (Yang et al., arXiv:2405.12575)."}, "notes": ["In the calculated order, spins are parallel out to 3.08 Å, and opposed in all of the Ti–Ti pairs at 5.19 Å and in 2/3 at 6.00 Å. The real crystal's pattern can be another.", "A mean splitting is over a k-mesh with points where symmetry allows no splitting, which in our tests made it typically 5% too low, and can hide most of a small one.", "The remaining notes are on the crystal's structure and ground state.", "r²SCAN+U can choose the wrong magnetic order, or give one to a crystal that really has none.", "A U can give moments to a compound with one d electron that really has none, as it does the metal SrVO₃, and VO₂, whose ions really pair."], "caution": "The crystal's structure or ground state is in some doubt; see the notes after the results.", "values": {"is_altermagnet": true, "largest_spin_moment_within_a_sphere_μB": 0.55, "wave_type": "d", "mean_splitting_in_the_top_1_eV_of_filled_states_eV": 0.007, "mean_splitting_in_the_bottom_1_eV_of_empty_states_eV": 0.015, "largest_splitting_in_those_filled_states_eV": 0.034, "is_clearly_below_other_sorts_of_order": true, "best_other_order_less_best_altermagnet_meV_per_magnetic_atom": 1.8}, "structure": {"cell": {"a": 8.482}, "sites": [["Mg", "4a", 0, 0, 0], ["Ti", "16e", 0.3782, 0.3782, 0.3782], ["O", "16e", 0.1364, 0.1364, 0.1364], ["O", "16e", 0.6094, 0.6094, 0.6094]], "relaxed_in": "r²SCAN+U (U = 1.4 eV on Ti)", "starting_structure": "a calculated one from the Materials Project"}, "ground_state": {"method": "r²SCAN+U", "program": "dft", "energy_above_hull_meV_per_atom": 80, "magnetic_order": "antiferromagnetic"}, "notes_on_the_results": {"notes": ["It is an altermagnet, of d-wave type. No translation or inversion takes one spin's atoms to the other's, but a twofold screw rotation does. So the two spins' bands are split, with a sign that changes across two surfaces through Γ. Of the orders that were searched, the best that isn't an altermagnet lies 33 meV per magnetic atom higher. An order that alternates from cell to cell is no altermagnet. For each of the 7 distinct ways to double the cell, the one that is most like this order was also run, with no atom moved from this order's own relaxed structure. The lowest of those, which alternates across the (110) planes, lies 1.8 meV per magnetic atom higher. The energy that is given for the best other order counts the lowest of the doubled cells too.", "The splittings leave out spin–orbit coupling, and are between each band and the same band of the other spin at its k-point. The largest splitting found in the top 1 eV of the filled states is 0.034 eV, between −0.14 and −0.11 eV from the valence top. Bands are paired in order of energy, which understates a splitting where they cross.", "The remaining notes are on the crystal's structure and ground state.", "In its magnetic order, a distortion strains the crystal by up to 0.8% and shifts atoms by up to 0.09 Å, which is averaged out in the structure that is given."]}, "run_times": {"this_property": ["r²SCAN+U single point, 8 runs (spin-polarised): from 33 s (26 atoms, 64 k-points) to 88 s (52 atoms, 32 k-points) on 16 vCPUs (AMD EPYC), summing to 9.0 min."]}}